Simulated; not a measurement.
{"formula": "C4H5N", "space_group": "Pnma", "property": "refractive index and optical absorption", "method": {"name": "r²SCAN+rVV10 by independent particles, moved to HSE06's gap, without excitons, local fields, phonons or spin–orbit coupling", "program": "dft", "known_error": "In our tests on three crystals of molecules or rare-gas atoms the refractive index was 6 to 9% too high, partly because their relaxed cells are denser than the measured ones."}, "notes": ["Local fields, which are strong in a molecule or a molecular ion, would lower the index most along its bonds, and can halve the birefringence.", "The onsets rest on HSE06's gap, which is too narrow in such crystals, and leave out excitons, which lower a real edge and so take back much of that error, or reverse it. In our two tests, that gap lay 0.3 and 0.4 eV above the measured edge of absorption.", "The remaining notes are on the crystal's structure and ground state.", "In a crystal of molecules, the gap in r²SCAN+rVV10 was typically 35 to 45% narrower than by G₀W₀ in our tests."], "values": {"refractive_index_at_long_wavelengths": 1.72, "electronic_permittivity": 2.96, "refractive_index_at_589_nm": 1.75, "refractive_index_at_589_nm_by_polarisation": {"along a": 1.65, "along b": 1.85, "along c": 1.76}, "birefringence_at_long_wavelengths": 0.188, "birefringence_at_589_nm": 0.208, "abbe_number": 31, "onset_of_direct_absorption_at_1_per_μm_eV": 5.45, "onset_above_band_gap_eV": 0.26, "onset_of_direct_absorption_at_10_per_μm_eV": 5.63, "direct_absorption_at_589_nm_per_μm": 0, "efficiency_of_an_ideal_solar_cell_0.5_μm_thick_by_direct_absorption_percent": 0.0}, "structure": {"cell": {"a": 7.162, "b": 10.052, "c": 4.933}, "sites": [["C", "8d", 0.0805, 0.1793, 0.15], ["C", "8d", 0.1804, 0.1388, 0.9252], ["H", "4c", 0.32, 0.25, 0.6229], ["H", "8d", 0.0153, 0.1158, 0.2986], ["H", "8d", 0.2141, 0.0408, 0.8506], ["N", "4c", 0.2406, 0.25, 0.7931]], "relaxed_in": "r²SCAN+rVV10", "starting_structure": "a measured one from the Crystallography Open Database"}, "ground_state": {"method": "r²SCAN+rVV10", "program": "dft", "energy_above_hull_meV_per_atom": 179, "magnetic_order": "none"}, "notes_on_the_results": {"notes": ["Every transition is moved up by 0.79 eV, which makes the least direct gap 5.19 eV, as in HSE06. That is also its band gap.", "The transition across r²SCAN+rVV10's least direct gap, at Γ, is forbidden or nearly so: its Kane energy 2|p|²/m is under 0.01 eV. The first transition at that point whose mean Kane energy is 1 eV or more lies 0.44 eV higher.", "Some polarisation reaches 1 per μm at 5.39 eV, and at 5.80 eV all of them do, a spread of 0.41 eV. By axis, it is first reached at 5.80 eV along a, 5.50 eV along b and 5.39 eV along c.", "Up to 12 eV, the mean ε₂, smoothed by 0.1 eV, has peaks of 4.2 at 6.0 eV, 3.7 at 6.7 eV and 3.5 at 7.8 eV.", "The remaining notes are on the crystal's structure and ground state.", "Its volume ends 7% smaller than in the measured structure from which it began. The calculation leaves out thermal and zero-point expansion."]}, "run_times": {"this_property": ["HSE06 single point with band energies (40 atoms, 16 k-points, bands at 4 k-points): 12 s on 16 vCPUs (AMD EPYC).", "r²SCAN+rVV10 single point with independent-particle optics (40 atoms, 48 k-points, 24-point k-mesh for the optics, 143 bands, k·p interpolation between the k-points): 34 s on 16 vCPUs (Intel Xeon).", "r²SCAN+rVV10 single point with independent-particle optics (40 atoms, 48 k-points, 1 k-point for the optics, 59 empty bands): 16 s on 16 vCPUs (Intel Xeon).", "Together these used 17 vCPU-minutes."]}}